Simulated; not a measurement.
{"formula": "LaAu2As2", "space_group": "Cmcm", "property": "optical response and colour of a metal", "method": {"name": "r²SCAN", "program": "dft", "known_error": "In our tests on 21 metals, its reflectance near 633 nm missed the measured one by 4 percentage points in the median, but by 19 to 28 in copper, TiN and AuAl₂, and in an earlier test by 38 in VN."}, "notes": ["The spectrum is that of independent particles, without local fields or spin–orbit coupling. The free electrons' damping isn't calculated, but taken as 0.1 eV. The transitions between bands are smeared by 0.1 eV, and their lifetimes, which would smooth peaks and dips, are left out.", "A reflectance is a flat surface's at normal incidence, and the colour is that of its mirror reflection in daylight. They and ε are means over polarisations. The film is free-standing and has that mean ε, and the sunlight is AM1.5G. The sphere is far smaller than the wavelength, and a value for a range is a mean over photon energy.", "r²SCAN puts the filled d bands of Au too high, so any transitions from them begin too low, in a true metal by some tenths of an eV. r²SCAN misplaces the f levels of La, so the transitions from or to them are unreliable.", "The lowest plasmon is taken as the first energy at which ε₁ rises through zero with an ε₂ under 2, or under 5 if that zero is sharp. The strongest peak of energy loss can lie far higher. Over 8 eV ε₁ often grazes zero, so the plasmon can be many eV wide, and another zero could have counted. Its energy hasn't been tested against measurement."], "structure": {"cell": {"a": 4.152, "b": 25.141, "c": 4.123}, "sites": [["La", "4c", 0, 0.154, 0.25], ["Au", "4c", 0, 0.5403, 0.25], ["Au", "4c", 0, 0.9562, 0.25], ["As", "4c", 0, 0.3874, 0.25], ["As", "4c", 0, 0.7502, 0.25]], "relaxed_in": "r²SCAN", "starting_structure": "a calculated one from the Alexandria database"}, "values": {"unscreened_plasma_energy_of_free_electrons_eV": 4.31, "least_unscreened_plasma_energy_over_polarisations_eV": 1.86, "polarisation_of_plasmon_and_onset": "along c", "lowest_plasmon_eV": 13.01, "interband_onset_eV": null, "reflectance_percent": {"450 nm": 49, "550 nm": 49, "633 nm": 53, "650 nm": 52}, "permittivity_at_633_nm": {"ε1": 2.3, "ε2": 20}, "interband_ε2": {"0.5 eV": 39, "0.75 eV": 25, "1 eV": 21, "1.25 eV": 17, "1.5 eV": 17, "2 eV": 19, "3 eV": 14, "5 eV": 7.1}, "colour_CIELAB": {"L*": 76, "a*": 3, "b*": 1, "C*": 3}, "sunlight_absorbed_by_an_opaque_piece_percent": 45, "daylight_through_a_10_nm_film_percent": 27, "width_of_hyperbolic_range_eV": 0.48, "absorption_of_a_small_sphere_in_water_um2_per_um3": {"400 to 700 nm": 16, "700 to 1350 nm": 6.0}, "mean_interband_ε2_from_800_to_2500_nm": 22}, "ground_state": {"method": "r²SCAN", "program": "dft", "energy_above_hull_meV_per_atom": 41, "magnetic_order": "none"}, "notes_on_the_results": {"notes": ["The free electrons' plasma energy is 4.31 eV (4.9 along a, 1.9 along b and 5.3 along c). The plasmon is given for light polarised along c, where the crystal conducts best. That polarisation's ε₁ first rises through zero at 1.55 eV, but with an ε₂ of 14 that is too damped to count as a plasmon. The lowest zero that is sharp, or has little loss, is the plasmon at 13.01 eV.", "For light polarised along c, the ε₂ of the transitions between bands is already over 1 at 0.3 eV, the lowest energy that is looked at, so no onset is given. A clear window, in which it stays under 1 just above the plasmon, is looked for only where the plasmon lies under 5 eV.", "At 633 nm, by axis, ε is −2.9 + 17i along a, 8.3 + 22i along b and 1.3 + 19i along c. Depending on the polarisation, it reflects 55% along a, 51% along b and 52% along c, a contrast of 3 points by the unrounded values.", "The absorption of a small sphere of it in water has no strong, clear peak between 0.5 and 5 eV, but rises to 64 μm² per μm³ by 5 eV. The sphere's plasmon needs ε₁ near −3.5 and a small ε₂.", "From 0.67 eV to 1.15 eV the crystal is hyperbolic: ε₁ is negative for one polarisation and positive for another, and in both larger in size than ε₂. The loss matters least at 1.00 eV, where ε is −25 + 33i along a, 19 + 15i along b and −25 + 19i along c. Its lower end is set by the positive ε₁, and just beyond it ε is 15 + 16i along b. Its upper end is set by the negative ε₁, and just beyond it ε is −14 + 14i along c."]}, "run_times": {"this_property": ["r²SCAN single point with independent-particle optics (10 atoms, 288 k-points, 72-point k-mesh for the optics, 168 bands, k·p interpolation between the k-points): 4.0 min on 4 vCPUs (Intel Xeon)."]}}